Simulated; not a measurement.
{"formula": "ZrCo3B2", "space_group": "P6/mmm", "property": "surface energy and work function", "of": {"face": "(1 0 -1 0)", "terminations": ["B, with 2 Co at 0.70 Å beneath it as cut", "ZrCo, with B at 1.39 Å beneath it as cut"]}, "method": {"name": "r²SCAN on a slab", "program": "dft", "known_error": "In our r²SCAN tests, work functions were 0.2 eV too low on average and up to 0.7 (37 faces of 16 crystals), and five elements' mean surface energies within 21% of measurement; compounds' are untested."}, "notes": ["The slab has no spin, so any moment that Co would take up at the face is left out.", "The surface stress is rough: in our test on one face of a metal, it went from 0.8 to 1.9 N/m with the mesh and the thickness.", "The cut breaks 27.5 Zr–Co (2.85 Å), 20.6 Zr–B (2.79 Å), 13.8 Co–B (2.05 Å) and 13.8 Co–Co (2.42 Å) bonds per nm², for the two new faces together.", "The slab's two sides differ, so its energy and stress are their means, and any pair of numbers is in the order of the terminations.", "The slab is bare and stoichiometric. A learned potential (PET-OMat) chose its cut and starting positions, from which r²SCAN relaxed it, with its middle held. A reconstruction may have been missed, and no other thickness was tried.", "The remaining notes are on the crystal's structure and ground state.", "A real form can lie above another if it is made at high pressure or temperature. DFT can also misrank two forms, as r²SCAN puts rutile above anatase, and hcp Co above bcc.", "r²SCAN puts the magnetic metals Cr, Fe and Co too low in energy beside many of their compounds, so one that has been made can seem unstable, most of all where that element is among its competing phases."], "caution": "The crystal's structure or ground state is in some doubt; see the notes after the results.", "values": {"mean_surface_energy_J_per_m2": 2.69, "work_function_eV": [5.33, 4.8], "mean_tensile_surface_stress_averaged_over_directions_N_per_m": 1.9, "outer_atoms_move_out_from_slab_middle_A": [{"B": -0.42}, {"Co": 0.03, "Zr": -0.19}]}, "structure": {"cell": {"a": 4.834, "c": 3.008}, "sites": [["Zr", "1a", 0, 0, 0], ["Co", "3g", 0.5, 0, 0.5], ["B", "2c", "1/3", "2/3", 0]], "relaxed_in": "r²SCAN", "starting_structure": "a calculated one from the Materials Project", "slab": {"atoms": 48, "thickness_A": 16.7, "surface_cell": {"a": 4.83, "b": 6.02, "gamma": 90.0}}}, "ground_state": {"method": "r²SCAN", "program": "dft", "energy_above_hull_meV_per_atom": 57, "magnetic_order": "none"}, "notes_on_the_results": {"notes": ["Relaxing forms new B–B bonds of 1.77 Å, and doubles the face's cell.", "The remaining notes are on the crystal's structure and ground state.", "Another structure of this formula, one from the Materials Project in space group R-3m, lies 10 meV per atom below the crystal."]}, "run_times": {"this_property": ["The learned potential PET-OMat, first guess at the structure, which DFT may not use (6 atoms): 10 s on 4 vCPUs (AMD EPYC).", "The learned potential PET-OMat, screening and relaxations of candidate slabs, 3 runs (at most 112 atoms): from 68 s (1 face) to 6.8 min (11 faces) on 16 vCPUs (AMD EPYC), summing to 9.2 min.", "r²SCAN relaxation in a fixed cell, 4 runs (cell with vacuum): from 33 s (30 atoms, 64 k-points, 5 steps) to 81 s (60 atoms, 32 k-points, 6 steps) on 16 vCPUs (AMD EPYC), summing to 3.6 min.", "r²SCAN single point, 5 runs: from 20 s (12 atoms, 1,944 k-points) to 96 s (60 atoms, 72 k-points, cell with vacuum) on 16 vCPUs (AMD EPYC), summing to 4.7 min.", "r²SCAN single point, 3 runs: from 13 s (6 atoms, 3,168 k-points) to 75 s (12 atoms, 1,728 k-points) on 4 vCPUs (AMD EPYC), summing to 2.3 min.", "Together these used 4.8 vCPU-hours.", "These runs were for 4 cuts of its faces together."]}}